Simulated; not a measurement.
{"formula": "MnFe", "space_group": "Imma", "property": "electric field gradients and quadrupole couplings", "method": {"name": "r²SCAN", "program": "dft", "known_error": "In our tests on 74 crystals, none a known magnet or with a U, 83 quadrupole couplings lay typically 10% from the measured ones, but small ones can be far off, and in four salts with nearly degenerate d orbitals Fe's Mössbauer splittings were mostly 1.6 to 3 times too large."}, "notes": ["The gradients are for atoms at rest. Vzz is the tensor's principal value of largest size. A coupling is the size of eQVzz/h, for the isotope's tabulated quadrupole moment Q (Stone, IAEA, INDC(NDS)-0833, 2021).", "The gradients are those of the magnetic state, whose order, uneven filling of the orbitals or slight distortion can give a site a gradient or an asymmetry that the structure's symmetry forbids. Where it makes a site's atoms differ, the largest is given. An NQR line leaves out the hyperfine field of that order, which would split it.", "The remaining notes are on the crystal's structure and ground state.", "r²SCAN puts the magnetic metals Cr, Fe and Co too low in energy beside many of their compounds, so one that has been made can seem unstable, most of all where that element is among its competing phases.", "A non-collinear magnetic order, of which none was calculated, may be lower.", "r²SCAN can give a metal moments that are too large, or that the real one lacks, and can choose the wrong order.", "r²SCAN's large moments on Mn made several metals' volumes over 5% too large in our tests."], "caution": "Some of these results are doubtful; see the notes after them.", "structure": {"cell": {"a": 4.107, "b": 4.163, "c": 6.004}, "sites": [["Mn", "4e", 0, 0.25, 0.1141], ["Fe", "4e", 0, 0.25, 0.6293]], "relaxed_in": "r²SCAN", "starting_structure": "a calculated one from the Alexandria database"}, "values": {"sites": {"Mn": {"Vzz_1e21_V_per_m2": 1.02, "asymmetry": 0.11, "Vzz_axis": "along a", "isotope": "55Mn", "quadrupole_coupling_size_MHz": 8.14, "highest_NQR_line_MHz": 2.43}, "Fe": {"Vzz_1e21_V_per_m2": -1.53, "asymmetry": 0.53}}}, "ground_state": {"method": "r²SCAN", "program": "dft", "energy_above_hull_meV_per_atom": 108, "magnetic_order": "antiferromagnetic"}, "notes_on_the_results": {"notes": ["By Löwdin's projections, Mn's d orbitals hold 5.69 electrons, and dxy + dx²−y² − (dxz + dyz)/2 − dz² is +0.03, with z along the axis of Vzz. These counts move charge from anions to cations, so they compare only between sites with like neighbours, and to about 0.03 electron. A positive imbalance makes Vzz more positive, but uneven p orbitals, which aren't counted, often outweigh it.", "At Fe, a coarser mesh of k-points may change the gradient by up to a quarter, or by 0.04 × 10²¹ V/m² where it is small.", "The remaining notes are on the crystal's structure and ground state.", "The crystal's relaxation moved far from the starting structure.", "The crystal's relaxation began in space group Pnma with 8 atoms in the primitive cell, and ended within 0.03 Å of the higher symmetry of space group Imma."]}, "run_times": {"this_property": ["r²SCAN single point with electric field gradients, 2 runs (8 atoms, spin-polarised): 58 s (1,848 k-points) and 1.7 min (3,872 k-points) on 16 vCPUs (AMD EPYC).", "r²SCAN single point (8 atoms, 840 k-points, spin-polarised): 41 s on 16 vCPUs (AMD EPYC).", "Together these used 54 vCPU-minutes."]}}